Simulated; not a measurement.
{"formula": "C6H6Cl2KNO3S", "space_group": "P2_1/c", "property": "spin–orbit splittings at the band edges", "method": {"name": "r²SCAN with spin–orbit coupling", "program": "dft", "known_error": "In our tests on 11 semiconductors with no atom heavier than tellurium, r²SCAN's split-off energies were typically 5% under the measured ones (in Carrier and Wei, arXiv:cond-mat/0403409), while its gaps are usually too narrow, and its spin splittings have had only one test against measurement (Sakano et al., arXiv:1205.3005)."}, "notes": ["The bands, and so the gap, were made self-consistent with spin–orbit coupling, with no atom moved.", "The crystal has an inversion, which with time reversal keeps every level twofold, so no band's spins are split.", "Coordinates of k are in the reciprocal axes of the conventional cell.", "The remaining notes are on the crystal's structure and ground state.", "The gap in r²SCAN+rVV10 is typically 20 to 30% too narrow, by our tests."], "values": {"r²SCAN_gap_without_the_coupling_eV": 3.42, "r²SCAN_gap_with_the_coupling_eV": 3.42, "valence_top_at": "zone-boundary point k = (0.5, 0, −0.5)", "conduction_bottom_at": "Γ", "valence_spin_splitting_meV": 0, "valence_spin_splitting_coefficient_α_eV_Å": 0, "conduction_spin_splitting_meV": 0, "conduction_spin_splitting_coefficient_α_eV_Å": 0}, "structure": {"cell": {"a": 15.338, "b": 9.75, "c": 6.674, "beta": 100.08}, "sites": [["K", "4e", 0.0615, 0.1112, 0.3766], ["C", "4e", 0.2687, 0.055, 0.8824], ["C", "4e", 0.3046, 0.5595, 0.3019], ["C", "4e", 0.3149, 0.1779, 0.9104], ["C", "4e", 0.3881, 0.551, 0.2501], ["C", "4e", 0.3989, 0.1867, 0.8603], ["C", "4e", 0.4347, 0.0719, 0.7824], ["O", "4e", 0.0516, 0.7001, 0.8651], ["O", "4e", 0.0995, 0.0045, 0.7707], ["O", "4e", 0.1476, 0.1701, 0.0486], ["N", "4e", 0.1631, 0.5903, 0.5964], ["H", "4e", 0.0786, 0.6653, 0.7533], ["H", "4e", 0.0981, 0.7568, 0.9427], ["H", "4e", 0.2683, 0.6554, 0.2826], ["H", "4e", 0.2856, 0.2662, 0.971], ["H", "4e", 0.4174, 0.6395, 0.1901], ["H", "4e", 0.4358, 0.2182, 0.3818], ["S", "4e", 0.1629, 0.0404, 0.9518], ["Cl", "4e", 0.2407, 0.5647, 0.8216], ["Cl", "4e", 0.4586, 0.5804, 0.7703]], "relaxed_in": "r²SCAN+rVV10", "starting_structure": "a measured one from the Crystallography Open Database"}, "ground_state": {"method": "r²SCAN+rVV10", "program": "dft", "energy_above_hull_meV_per_atom": 356, "magnetic_order": "none"}, "notes_on_the_results": {"notes": ["Without the coupling, neither edge is a threefold level that lies clear of the other bands, so no split-off energy is given.", "The remaining notes are on the crystal's structure and ground state.", "Its volume ends 6% smaller than in the measured structure from which it began. The calculation leaves out thermal and zero-point expansion."]}, "run_times": {"this_property": ["r²SCAN single point, 2 runs (80 atoms): 9 s (12 k-points) and 19 s (40 k-points) on 16 vCPUs (AMD EPYC).", "r²SCAN single point with band energies, 2 runs (80 atoms, 12 k-points): 24 s (bands at 25 k-points) and 35 s (bands at 46 k-points) on 16 vCPUs (AMD EPYC).", "r²SCAN+SOC single point with band energies (80 atoms, 12 k-points, with a search for the band edges over many further k-points): 47 s on 16 vCPUs (AMD EPYC).", "Together these used 36 vCPU-minutes."]}}